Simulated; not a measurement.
{"formula": "BaIn2O4", "space_group": "P2_1/c", "property": "point defect", "of": {"defect": "Cl on O's site", "site": ["O", "4e", 0.0914, 0.6948, 0.4463]}, "method": {"name": "HSE06 supercell at one k-point, with the atoms relaxed from where r²SCAN left them after a search in PBEsol, and corrected for its size, with r²SCAN's changes of energy in a larger supercell of 224 atoms", "program": "VASP 6.6.1, with our DFT code for the band gap and the permittivities, and pydefect 0.10.1 for the correction", "known_error": "Twenty donors' levels were 0.13 eV from measured ones on average, but the eight deeper than 0.1 eV were 0.3 off and the worst 1.2; those tests had no larger supercell and no relaxation in the hybrid."}, "notes": ["Only the nearest neighbours are listed, so longer bonds may be left out. An element's sites are numbered in the order in which the structure lists them.", "The remaining notes are on the crystal's structure and ground state.", "The gap of an oxide of Zn, Cd, In or tetravalent Sn in r²SCAN is often half the real one."], "caution": "Some of these results are doubtful; see the notes after them.", "structure": {"cell": {"a": 10.424, "b": 5.847, "c": 14.478, "beta": 110.06}, "sites": [["Ba", "4e", 0.0799, 0.2438, 0.4384], ["Ba", "4e", 0.2461, 0.7436, 0.3092], ["In", "4e", 0.0821, 0.2433, 0.1864], ["In", "4e", 0.2729, 0.7496, 0.5701], ["In", "4e", 0.3784, 0.2457, 0.6929], ["In", "4e", 0.4445, 0.2462, 0.4462], ["O", "4e", 0.0089, 0.0175, 0.2677], ["O", "4e", 0.0914, 0.6948, 0.4463], ["O", "4e", 0.1881, 0.0419, 0.6149], ["O", "4e", 0.2155, 0.5069, 0.6543], ["O", "4e", 0.2833, 0.2025, 0.8168], ["O", "4e", 0.367, 0.5755, 0.9803], ["O", "4e", 0.419, 0.0523, 0.065], ["O", "4e", 0.4614, 0.5958, 0.1917]], "relaxed_in": "r²SCAN", "starting_structure": "a calculated one from the Materials Project"}, "values": {"host_band_gap_eV": 2.78, "stable_charges": [1, 0], "transition_levels": [{"charges": "+1/0", "above_valence_band_eV": 2.78, "below_conduction_band_eV": 0.0, "kind": "shallow donor"}]}, "ground_state": {"method": "r²SCAN", "program": "our DFT code", "energy_above_hull_meV_per_atom": 20, "magnetic_order": "none"}, "notes_on_the_results": {"notes": ["Charges from +1 to −1 were calculated, in a supercell of 112 atoms whose images lie 11.7 Å apart. There, at one mean-value k-point, away from Γ, VASP relaxed 39 defect structures with PBEsol, and then, with r²SCAN, the best at each charge that the defect held. A relaxation stops, often at its first step in the second functional, once it is predicted to gain under 4 meV more in the first or 8 meV in the second, and that gain is counted. One that runs out of steps may have up to 50 meV left. The size correction (after Kumagai and Oba) uses a static permittivity of 16 to 33 by axis. Each of three sites of O had its own search through the charges. The numbers here are for the site O2, on which the defect costs least in r²SCAN, to within 0.05 eV, at a charge of +1. Of the eight sites that O has, only three were calculated.", "VASP then relaxed the perfect cell and two of the defect's structures in HSE06, on the same lattice. The perfect cell's atoms moved by up to 0.03 Å, which gained 0.05 eV, and the defect's structures were given the same moves beforehand. The valence-band top is the perfect cell's highest level, moved by r²SCAN's step from its k-point to the true top. The gap of 2.78 eV is HSE06's by our DFT code on r²SCAN's structure, plus the 0.07 eV by which relaxing widened it at the cell's k-point.", "With r²SCAN, VASP also relaxed the states that are stable or nearly so in a larger supercell, of 224 atoms whose images lie 14.7 Å apart, and corrected them likewise. That changed their energies by +0.02 eV at +1. HSE06 wasn't run in that cell, and its energies at those charges are given the same changes.", "As the Fermi level rises through the gap, the defect's charge goes from +1 to 0. (+1/0) is shallow: no deeper state of its electron was found, and a hydrogen-like model with a calculated band mass of 0.29 free-electron masses binds it by under 0.01 eV. No negative state was found to be stable in the gap.", "Counting from the valence-band top, the study from r²SCAN's energies, in HSE06's gap of 2.71 eV on r²SCAN's structure, has (+1/0) shallow, under 0.01 eV from the conduction-band bottom by a hydrogen-like model.", "At a charge of +1, it has 2 In at 2.55 Å, 4 Ba at 2.96 to 3.21 Å and 2 O at 3.06 Å, where O had 2 In at 2.15 Å, 4 Ba at 2.63 to 3.23 Å and 2 O at 3.07 Å.", "In HSE06 some of the charge is in a band at a charge of 0, so that state is left out.", "The defect's own relaxation in HSE06 gained 0.03 eV at +1.", "At a charge of −1 the extra electrons spread widely from each of the search's usual starting structures that settled in PBEsol, whose conduction band lies too low. So four distorted starting structures were relaxed again at a k-point where that band lies 0.71 eV higher. None gave a settled structure with those electrons localised in the gap. A DX centre isn't ruled out.", "The levels on the other sites are only for information, and are from r²SCAN's energies in the first supercell, counted from HSE06's valence-band top. On O8 it costs 0.27 eV more in mid-gap, and has (+1/0) shallow, under 0.01 eV from the conduction-band bottom by a hydrogen-like model. On O4 it costs 1.47 eV more in mid-gap, and has (+1/0) shallow, under 0.01 eV from the conduction-band bottom by a hydrogen-like model.", "These further numbers aren't settled. A state at a charge of 0 isn't counted, since some of the charge is in a band. If it is counted, then by HSE06's own states, at +1 and 0, (+1/0) lies 0.45 eV inside the conduction band. The energy of so spread an electron depends on the cell. At its one k-point, the perfect crystal's lowest empty level lies 0.63 eV above the conduction-band bottom, and the electron gains up to 0.08 eV by exchange with itself.", "A shallow level's depth isn't the hybrid's own, since the model takes its mass and permittivity from the study in r²SCAN. HSE06 often makes so wide a gap too narrow, by a few tenths of an eV or, in the widest, by over 2 eV, so levels may lie further from one edge or both than is given, and one just inside the true gap may be missed.", "The remaining notes are on the crystal's structure and ground state.", "The crystal lies 20 meV per atom above another structure of this formula, one from OQMD in space group P2_1/m."]}, "run_times": {"this_property": ["Our DFT code, r²SCAN single point (56 atoms, 12 k-points): 59 s on 4 vCPUs (Intel Xeon Platinum 8124M).", "Our DFT code, HSE06 single point with band energies (56 atoms, 12 k-points, bands at 7 k-points): 13 min on 32 vCPUs (Intel Xeon).", "Our DFT code, r²SCAN single point with band energies (56 atoms, 30 k-points, bands at 4 k-points): 38 s on 4 vCPUs (Intel Xeon 6975P-C).", "Our DFT code, r²SCAN DFPT Γ-point phonons, permittivity and Born charges with their ground state (56 atoms, 18 k-points, further k-points of its own for the field's response): 10 min on 16 vCPUs (AMD EPYC).", "pydefect, finite-size charge corrections, 40 runs: 2 to 3 s each on 4 vCPUs, summing to 89 s.", "Its runs, timed or not, include those on the perfect crystal, and the semilocal search for the defect's structures."]}}